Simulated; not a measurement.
{"material": "amorphous Si₂N₂O", "defect": "In in place of Si", "method": "These results are calculated by density functional theory, in the hybrid HSE06 unless a key names another functional. The film is modelled by 6 periodic cells, with no surface, which were chosen from 32 for a low energy, a wide gap and few dangling bonds. First the learned potential PET-MAD-S 1.6 quenched 1 from the melt at about 60 K/ps, with springs to keep hot anions from pairing; learned NEP potentials quenched 5 from the melt at about 4 K/ps and a chosen density, with springs against gas molecules, and the learned PET-MAD-S 1.6 annealed those. r²SCAN then aged each by keeping whichever of over 100 local disturbances lowered it, and r²SCAN+rVV10 relaxed it to zero stress. Plain r²SCAN then relaxed its atoms once more. Each site is a random Si atom of a cell. The film only relaxes about the defect, and isn't melted or annealed with it, so an impurity that was there during growth may be bonded otherwise. Our plane-wave PAW DFT code relaxed each charge at fixed volume and spin, first in r²SCAN (500 eV) from distorted starts and from the neighbouring charges' structures, and then in HSE06 (450 eV) from the best of those, at the k-point (¼, ¼, ¼), with Γ too for the band edges. Spin–orbit coupling and zero-point motion are left out. Charged cells have Kumagai and Oba's correction, and vertical levels that of Gake et al., both in our own code, with the film's dielectric constants from perturbation theory in r²SCAN, at Γ in one to three of its cells.", "known_error": "In our tests, mostly on vacancies, H and main-group guests in oxides and nitrides, a site's thermodynamic level in HSE06 moved by 0.05 eV in VASP at the same structures (root mean square), by 0.2 in a cell four times as large, and by 0.2 with 60% more starts, which moved a mean of six sites by 0.1. Most hardly moved, and a few by 1 eV or more. Those starts moved HSE06's vertical levels by 0.4 eV, and formation energies in both HSE06 and r²SCAN by 0.2, apart from two sites in Si₃N₄. Where we compared them, HSE06's gaps of such cells lay from about 1.5 eV under measured ones (SiO₂ and AlN) to about 1 over (Nb₂O₅), so whether a level near an edge is in a real film's gap isn't settled.", "check_against_measurements": "We found no measured level of an identified defect in an amorphous nitride. In HSE06, eleven vertical levels in amorphous oxides were 0.9 eV from measured absorption, photoemission and detrapping energies (root mean square), which misses our bar of 0.6, though an absorption also has the attraction that these leave out. The error in a change was 1.2 eV, against 2.1 for predicting none. HSE06's thermodynamic levels in two silicate glasses failed against redox potentials in melts: under 80% of pairs were in order, and changes were worse than predicting none. A melt compensates each charge and these cells don't, and the errors follow the defect's charge, by about 1 eV for each unit.", "definitions": "A level is the Fermi level at which two relaxed charges are equal in energy, whatever barrier lies between them. A vertical level keeps the atoms of its first charge, and has no attraction between electron and hole. Each method's edges are its own highest filled and lowest empty levels of the same cell with nothing added. They can be tail states, and they and the film's own traps can lie on the miscoordinated atoms that a fast quench leaves. U is the level at which a charge gains an electron less that at which it loses one. It is given only at sites where every carrier is on or beside the defect, and the spin on the In changes in both steps with no bond between anions made or broken, so its mean needn't be the difference of the mean levels. A carrier counts as spread if under about half of it lies in a sphere of 15 atoms' volume. So small a cell can't hold a shallow, hydrogen-like state. A state with no unpaired electron is spin-restricted. Each method has its own state of each charge, which is the lowest that it found, except that one with a spread carrier has to be 0.7 eV lower to count, and one with a carrier trapped elsewhere 0.5 eV. Charges that weren't tried can be lower, as the film itself can trap further carriers. A bond is any contact within 0.45 Å of the covalent radii's sum that no third atom bridges at over 80°. Formation energies have the Fermi level at the method's own valence edge, and exchange atoms with tetragonal In and Si. They leave out what the glass itself gained, where undoing the defect shows a gain. If the In held all the change, its formal valence would be the charge plus 4. An atom's spin or share is that in its Voronoi cell.", "charges_tried": ["0", "−1", "−2"], "charges_left_out_as_too_large_for_the_cell": ["−3"], "site": "3 of 6", "place_angstrom": [1.35, 4.88, 9.32], "bonds_of_the_Si_that_was_there_in_r2scan": "O at 1.64, N at 1.73, N at 1.75, N at 1.76 Å", "the_host_cells_atoms_by_number_of_bonds_in_r2scan": {"N": {"2": 1, "3": 42, "4": 1}, "O": {"2": 22}, "Si": {"4": 44}}, "structure_before_relaxing_made_from_the_r2scan_host": {"lattice_angstrom": [[10.882, 0.043, 0.028], [0.043, 10.531, -0.112], [0.028, -0.112, 10.928]], "positions_angstrom": {"N1": [3.54, 1.75, 7.59], "N2": [4.37, 1.35, 4.31], "N3": [6.91, 5.54, 5.62], "N4": [8.77, 7.48, 9.7], "N5": [7.25, 0.51, 3.97], "N6": [9.35, 7.92, 1.51], "N7": [2.83, 6.59, 3.69], "N8": [6.58, 8.0, 3.61], "N9": [4.87, 3.47, 5.88], "N10": [1.33, 0.74, 10.61], "N11": [2.66, 8.43, 6.0], "N12": [3.5, 10.51, 1.54], "N13": [9.22, 5.3, 0.28], "N14": [0.47, 10.29, 5.78], "N15": [8.69, 10.05, 10.65], "N16": [6.85, 6.48, 1.31], "N17": [10.92, 7.11, 3.71], "N18": [3.89, 5.09, 1.37], "N19": [2.04, 6.16, 10.32], "N20": [1.95, 9.88, 8.11], "N21": [6.34, 1.31, 6.62], "N22": [5.47, 5.63, 9.98], "N23": [1.88, 7.98, 1.6], "N24": [10.77, 5.55, 8.6], "N25": [2.93, 4.0, 3.85], "N26": [4.69, 7.68, 1.34], "N27": [8.09, 1.67, 8.77], "N28": [4.8, 7.43, 5.56], "N29": [6.72, 2.89, 4.08], "N30": [7.58, 9.65, 8.17], "N31": [2.05, 2.85, 5.73], "N32": [10.25, -0.04, 8.55], "N33": [5.35, 5.42, 3.75], "N34": [8.02, 5.11, 8.52], "N35": [9.54, 5.86, 6.01], "N36": [0.86, 2.49, 1.92], "N37": [0.3, 8.65, 10.29], "N38": [3.69, 9.12, 3.49], "N39": [1.55, 3.73, 10.6], "N40": [7.3, 3.44, 10.73], "N41": [10.88, 4.27, 4.09], "N42": [4.73, 9.72, 7.41], "N43": [5.84, 3.13, 8.7], "N44": [8.96, 3.05, 2.29], "O45": [6.29, 0.71, 10.39], "O46": [0.34, 7.77, 7.07], "O47": [1.95, 0.72, 3.89], "O48": [6.03, 8.27, 9.91], "O49": [2.86, 8.91, 10.51], "O50": [10.34, 1.63, 4.09], "O51": [3.95, 7.26, 8.25], "O52": [1.28, 5.48, 6.0], "O53": [9.19, 1.22, 6.46], "O54": [0.64, 2.01, 7.7], "O55": [7.22, 1.41, 1.57], "O56": [8.78, 5.78, 3.1], "O57": [8.95, 8.87, 4.18], "O58": [8.04, 3.49, 6.53], "O59": [10.03, 2.57, 10.71], "O60": [1.28, 5.42, 1.89], "O61": [6.84, 9.31, 5.75], "O62": [6.55, 7.17, 7.9], "O63": [6.74, 9.43, 1.44], "O64": [3.84, 0.51, 9.84], "O65": [0.08, 9.72, 2.98], "O66": [2.2, 4.15, 8.12], "Si67": [9.97, 5.73, 4.25], "Si68": [1.69, 7.78, 10.83], "Si69": [1.44, 6.79, 2.74], "Si70": [4.1, 8.18, 6.9], "Si71": [7.39, 8.16, 8.93], "Si72": [6.05, 1.45, 4.75], "Si73": [6.26, 7.97, 1.94], "Si74": [8.14, 5.13, 6.73], "Si75": [8.88, 3.58, 0.58], "Si76": [2.27, 5.05, 0.65], "Si77": [10.57, 2.9, 3.01], "Si78": [2.83, 0.15, 0.1], "Si79": [5.19, 6.1, 0.76], "Si80": [2.08, 2.7, 7.38], "Si81": [3.43, 8.73, 1.81], "Si82": [6.05, 4.27, 4.82], "Si83": [6.04, 6.73, 4.68], "Si84": [7.97, 2.02, 7.12], "Si85": [0.76, 10.09, 9.39], "Si86": [3.78, 5.25, 3.12], "Si87": [1.28, 9.05, 6.69], "Si88": [0.08, 6.16, 6.92], "Si89": [3.43, 7.88, 4.6], "Si90": [3.47, 0.17, 8.29], "Si91": [5.33, 7.04, 9.05], "Si92": [7.73, 2.02, 2.98], "Si93": [10.62, 0.82, 7.11], "Si94": [6.78, 2.12, 9.77], "Si95": [1.5, 4.24, 4.89], "Si96": [6.36, 10.09, 7.05], "Si97": [6.67, 4.49, 9.46], "Si98": [7.17, 0.12, 0.64], "Si99": [3.39, 0.25, 3.37], "Si100": [0.43, 0.3, 4.22], "Si101": [3.54, 2.79, 4.89], "Si102": [10.03, 8.44, 3.06], "Si103": [8.55, 6.32, 1.54], "Si104": [0.7, 2.42, 0.31], "Si105": [5.05, 2.54, 7.3], "Si106": [9.27, 5.8, 9.52], "Si107": [8.68, 0.1, 9.11], "Si108": [9.56, 8.53, 10.86], "Si109": [7.42, 9.37, 4.25], "In110": [1.35, 4.88, 9.32]}}, "gap_in_hse06_ev": 4.23, "gap_in_r2scan_ev": 3.28, "levels": [{"charges": "0/−1", "above_valence_edge_in_hse06_ev": 0.92, "below_conduction_edge_in_hse06_ev": 3.32, "above_valence_edge_in_r2scan_ev": 0.29, "notes_on_hse06": ["Here a carrier lies mainly on the film's atoms beyond the defect's first neighbours at charge 0, in a trap that the film has anyway or that the defect made."]}, {"charges": "−1/−2", "above_valence_edge_in_hse06_ev": 3.23, "below_conduction_edge_in_hse06_ev": 1.0, "above_valence_edge_in_r2scan_ev": 2.42, "notes_on_hse06": ["Here the spin changes on the atoms beside the In, and hardly on the In itself."]}], "vertical_levels": [{"from_charge": "−1", "to_charge": "−2", "above_valence_edge_in_hse06_ev": 4.74, "below_conduction_edge_in_hse06_ev": -0.51, "notes_on_hse06": ["Here it lies within the conduction band."]}, {"from_charge": "−2", "to_charge": "−1", "above_valence_edge_in_hse06_ev": 0.67, "below_conduction_edge_in_hse06_ev": 3.56}], "states_in_hse06": [{"charge": "0", "unpaired_electrons": 1, "carriers": "some trapped elsewhere in the film", "lowest_of_the_charges_tried_at_fermi_levels": "below 0.92 eV", "formation_energy_in_r2scan_ev": 4.26, "bonds_of_the_added_In": "O at 1.98, N at 2.04, N at 2.08, N at 2.14 Å", "atoms_with_most_spin": [{"atom": "N36", "spin": 0.8, "from_the_added_atom_angstrom": 4.6, "bonds": "Si at 1.70, Si at 1.71 Å"}], "other_minima": [{"uncorrected_energy_over_this_in_hse06_ev": 0.08, "unpaired_electrons": 1}], "unpaired_electrons_tried_in_either_method": [1], "starts": {"HSE06": 3, "r²SCAN": 17}, "largest_force_ev_per_angstrom": 0.01, "relaxed_positions_of_atoms_that_moved_over_0.15_angstrom": {"N1": [3.6, 1.57, 7.44], "N19": [2.18, 6.26, 10.5], "N24": [10.54, 5.68, 8.44], "N39": [1.79, 3.6, 10.8], "O66": [2.67, 3.91, 7.97], "Si80": [2.19, 2.57, 7.29], "In110": [1.41, 4.89, 9.14]}}, {"charge": "−1", "unpaired_electrons": 0, "lowest_of_the_charges_tried_at_fermi_levels": "above 0.92 eV and below 3.23 eV", "formation_energy_in_r2scan_ev": 4.56, "correction_included_in_hse06_ev": 0.04, "bonds_of_the_added_In": "N at 2.05, N at 2.08, N at 2.08, O at 2.17 Å", "unpaired_electrons_tried_in_either_method": [0], "starts": {"HSE06": 1, "r²SCAN": 7}, "largest_force_ev_per_angstrom": 0.013, "relaxed_positions_of_atoms_that_moved_over_0.15_angstrom": {"N1": [3.56, 1.54, 7.47], "N19": [2.2, 6.27, 10.47], "N21": [6.48, 1.18, 6.53], "N24": [10.59, 5.66, 8.44], "N31": [1.99, 2.73, 5.63], "N39": [1.85, 3.6, 10.68], "O46": [0.32, 7.79, 6.92], "O52": [1.23, 5.35, 6.09], "O66": [2.96, 3.8, 7.89], "Si80": [2.14, 2.45, 7.24], "Si105": [4.52, 3.0, 7.56], "In110": [1.5, 4.88, 9.08]}}, {"charge": "−2", "unpaired_electrons": 1, "carriers": "on or beside the defect", "lowest_of_the_charges_tried_at_fermi_levels": "above 3.23 eV", "formation_energy_in_r2scan_ev": 6.97, "correction_included_in_hse06_ev": 0.61, "bonds_of_the_added_In": "O at 2.13, N at 2.14, N at 2.14, N at 2.16, Si at 2.71 Å", "atoms_with_most_spin": [{"atom": "Si80", "spin": 0.39, "from_the_added_atom_angstrom": 2.7, "bonds": "O at 1.61, N at 1.66, N at 1.72, In at 2.71 Å"}, {"atom": "In110", "spin": 0.14}, {"atom": "O66", "spin": 0.13, "from_the_added_atom_angstrom": 2.1, "bonds": "Si at 1.60, In at 2.13 Å"}], "unpaired_electrons_tried_in_either_method": [1], "starts": {"HSE06": 1, "r²SCAN": 17}, "largest_force_ev_per_angstrom": 0.031, "relaxed_positions_of_atoms_that_moved_over_0.15_angstrom": {"N1": [3.42, 1.81, 7.69], "N19": [2.19, 6.23, 10.44], "N21": [6.46, 1.2, 6.54], "N24": [10.67, 5.64, 8.47], "N39": [1.89, 3.56, 10.69], "O54": [0.46, 1.94, 7.62], "O66": [3.56, 4.47, 7.92], "Si80": [1.91, 2.57, 7.36], "Si93": [10.52, 0.7, 7.07], "Si105": [4.51, 3.22, 7.61], "In110": [1.71, 4.77, 8.94]}}]}